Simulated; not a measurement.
{"formula": "Rb3Sb2Br9", "space_group": "P-3m1", "property": "Seebeck coefficient against doping and temperature", "of": {"carriers": "electrons"}, "method": {"name": "Boltzmann equation at a constant relaxation time, on r²SCAN's bands with spin–orbit coupling and without rVV10", "program": "The DFT code and BoltzTraP2 26.3.1", "known_error": "In our only tests with gaps over 1 eV in r²SCAN, on three oxides and TiCoSb, whose gaps reach 2.2 eV, it fell short of all 14 measured coefficients, typically by a third. Our checks add no k-points between the lines that a note describes, so a value can occasionally be off by several times what they show, above all where many bands cross near an edge, as in a supercell."}, "notes": ["Each mass is that of one parabolic band with as many electrons and the same conductivity or Seebeck coefficient.", "The values without an axis are for grains of all orientations side by side.", "While one sign of carrier conducts, the coefficient depends on how the relaxation time changes with energy, and not on its length. The second set of values has scattering in proportion to the density of states, which in doped crystals missed measurements by more, nearly always falling short, and sometimes had the wrong sign.", "The highest power factor is sought among the dopings of 10¹⁷ to 10²¹ per cm³ that give the coefficient the carriers' own sign, and leave the Fermi level within 0.5 eV of the gap.", "Doping only moves the Fermi level in the static crystal's bands, which is crude at 10²¹ per cm³. Phonon drag and polarons are left out, and whether the crystal can be so doped or so heated isn't calculated.", "The remaining notes are on the crystal's structure and ground state.", "A real form can lie above another if it is made at high pressure or temperature. DFT can also misrank two forms, as r²SCAN puts rutile above anatase, and hcp Co above bcc.", "The gap of a halide in r²SCAN+rVV10 is typically 25 to 35% too narrow, by our tests.", "With spin–orbit coupling a gap in r²SCAN+rVV10 is usually too narrow, so it needn't be nearer the real one than the gap without."], "caution": "The crystal's structure or ground state is in some doubt; see the notes after the results.", "values": {"net_doping_per_cm3": [1e+18, 1e+19, 1e+20, 1e+21], "seebeck_coefficient_microvolt_per_K": {"300 K": [-569, -372, -183, -35], "600 K": [-640, -442, -245, -63], "900 K": [-674, -475, -277, -83]}, "seebeck_coefficient_with_scattering_by_density_of_states_microvolt_per_K": {"300 K": [-492, -300, -145, -16], "600 K": [-602, -405, -215, -36], "900 K": [-644, -446, -250, -56]}, "seebeck_coefficient_by_axis_microvolt_per_K": {"a": {"300 K": [-582, -385, -195, -36], "600 K": [-651, -452, -254, -65], "900 K": [-681, -483, -284, -85]}, "c": {"300 K": [-550, -353, -165, -31], "600 K": [-620, -422, -226, -56], "900 K": [-658, -460, -263, -77]}}, "conductivity_over_relaxation_time_1e18_per_ohm_m_s": {"300 K": [0.033, 0.33, 3.2, 26], "600 K": [0.03, 0.3, 3.0, 24], "900 K": [0.027, 0.27, 2.6, 21]}, "conductivity_over_relaxation_time_by_axis_1e18_per_ohm_m_s": {"a": {"300 K": [0.029, 0.29, 3.0, 28], "600 K": [0.029, 0.29, 2.9, 26], "900 K": [0.027, 0.27, 2.7, 23]}, "c": {"300 K": [0.04, 0.4, 3.7, 21], "600 K": [0.032, 0.32, 3.0, 20], "900 K": [0.026, 0.26, 2.5, 18]}}, "undoped_seebeck_coefficient_microvolt_per_K": {"900 K": 13}, "undoped_seebeck_coefficient_with_scattering_by_density_of_states_microvolt_per_K": {"900 K": 237}, "undoped_seebeck_coefficient_by_axis_microvolt_per_K": {"a": {"900 K": -258}, "c": {"900 K": 341}}, "undoped_conductivity_over_relaxation_time_1e18_per_ohm_m_s": {"900 K": 8.4e-05}, "undoped_conductivity_over_relaxation_time_by_axis_1e18_per_ohm_m_s": {"a": {"900 K": 6.9e-05}, "c": {"900 K": 0.00011}}, "undoped_carriers_of_each_sign_per_cm3": {"900 K": 1500000000000000.0}, "fermi_level_above_the_conduction_band_bottom_eV": {"300 K": [-0.1, -0.03, 0.04, 0.22], "600 K": [-0.26, -0.14, -0.01, 0.21], "900 K": [-0.44, -0.26, -0.07, 0.19]}, "conductivity_mass_in_electron_masses": {"300 K": [0.87, 0.87, 0.87, 1.1], "600 K": [0.94, 0.94, 0.95, 1.2], "900 K": [1.0, 1.0, 1.1, 1.3]}, "seebeck_mass_in_electron_masses": {"300 K": [1.8, 1.8, 1.8, 1.2], "600 K": [1.6, 1.6, 1.5, 1.1], "900 K": [1.3, 1.3, 1.3, 0.96]}, "highest_power_factor_over_relaxation_time_1e10_W_per_m_K2_s": {"300 K": 11, "600 K": 20, "900 K": 26}, "doping_at_that_power_factor_per_cm3": {"300 K": 1e+20, "600 K": 2e+20, "900 K": 3e+20}, "seebeck_coefficient_at_that_power_factor_microvolt_per_K": {"300 K": -159, "600 K": -174, "900 K": -182}, "gap_of_these_bands_eV": 1.87}, "structure": {"cell": {"a": 7.736, "c": 9.597}, "sites": [["Rb", "1a", 0, 0, 0], ["Rb", "2d", "1/3", "2/3", 0.3329], ["Sb", "2d", "1/3", "2/3", 0.8072], ["Br", "3e", 0.5, 0, 0], ["Br", "6i", 0.1658, 0.8342, 0.6582]], "relaxed_in": "r²SCAN+rVV10", "starting_structure": "a calculated one from the Materials Project"}, "ground_state": {"method": "r²SCAN+rVV10", "program": "dft", "energy_above_hull_meV_per_atom": 14, "magnetic_order": "none"}, "notes_on_the_results": {"notes": ["The bands have a gap of 1.87 eV, against a gap of 1.99 eV without spin–orbit coupling.", "Within 0.3 eV of their bottom, the conduction bands have minima at A (one valley), at Γ (one valley, 0.02 eV higher) and at K (2 valleys, 0.21 eV higher). Valleys with a barrier of under 15 meV between them count as one. Where two bands cross, the interpolation can make the crossing look like a valley.", "The sums count the calculated bands' states within 1.2 eV of the band edges, with BoltzTraP2's limit on the Fermi function's argument (fd._FD_XMAX) set to 60. For the second set, our script finds the mean squared velocity at each energy in bins of 0.005 meV, on up to eight randomly shifted k-meshes.", "BoltzTraP2 interpolated the bands from 294 k-points that symmetry leaves distinct, and misses further points near the edges by about 1 meV. The crystal's lattice planes lie up to 9.6 Å apart, so each k-point near a band edge was put on a line of 16 across the zone, at right angles to those planes. As a check, the sums were repeated with lines of half as many, and with a Fourier series that is smoother from one line to the next, each time with other random shifts. That changes the given tables of Seebeck coefficients and conductivities by 1% or less, with a coefficient's size taken as at least 86 μV/K and at most 500.", "The undoped values hang on the gap, and the coefficient above all on the assumption that electrons and holes have the same relaxation time. At 900 K they hold only for a perfect crystal, since a real one's defects can outnumber so few carriers. At 300 and 600 K so few carriers cross the gap that they aren't given.", "The remaining notes are on the crystal's structure and ground state.", "The crystal lies 14 meV per atom above another structure of this formula, one from the Materials Project in space group P2_1/c."]}, "run_times": {"this_property": ["r²SCAN single point, 2 runs (14 atoms): 11 s (18 k-points) and 17 s (100 k-points) on 4 vCPUs (Intel Xeon).", "r²SCAN single point with band energies (14 atoms, 18 k-points, bands at 44 k-points): 6 s on 16 vCPUs (AMD EPYC).", "r²SCAN single point with band energies, 2 runs (14 atoms, 18 k-points): 15 s (bands at 12 k-points) and 17 s (bands at 16 k-points) on 4 vCPUs (Intel Xeon).", "r²SCAN+SOC single point with band energies, 3 runs (14 atoms, 18 k-points): from 13 s (bands at 17 k-points) to 28 s (bands at 80 k-points) on 16 vCPUs (Intel Xeon), summing to 56 s.", "r²SCAN+SOC single point with band energies (14 atoms, 18 k-points, bands at 206 k-points): 81 s on 16 vCPUs (Intel Xeon).", "BoltzTraP2, band interpolation and Boltzmann transport, 3 runs (14 atoms, 5 bands): from 5 s (234 irreducible k-points) to 7 s (294 irreducible k-points) on 4 vCPUs (AMD EPYC), summing to 17 s.", "BoltzTraP2, band interpolation and search for valleys (14 atoms, 5 bands, 94 irreducible k-points): 2 s on 4 vCPUs (AMD EPYC).", "Together these used 43 vCPU-minutes."]}}